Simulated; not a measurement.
{"formula": "CsNa3Sr4Cl12", "space_group": "Im-3", "property": "spin–orbit splittings at the band edges", "method": {"name": "r²SCAN with spin–orbit coupling", "program": "dft", "known_error": "In our tests on 11 semiconductors with no atom heavier than tellurium, r²SCAN's split-off energies were typically 5% under the measured ones (in Carrier and Wei, arXiv:cond-mat/0403409), while its gaps are usually too narrow, and its spin splittings have had only one test against measurement (Sakano et al., arXiv:1205.3005)."}, "notes": ["The bands, and so the gap, were made self-consistent with spin–orbit coupling, with no atom moved.", "The crystal has an inversion, which with time reversal keeps every level twofold, so no band's spins are split.", "The remaining notes are on the crystal's structure and ground state.", "The gap of a halide in r²SCAN+rVV10 is typically 25 to 35% too narrow, by our tests."], "structure": {"cell": {"a": 10.655}, "sites": [["Cs", "2a", 0, 0, 0], ["Na", "6b", 0, 0.5, 0.5], ["Sr", "8c", 0.25, 0.25, 0.25], ["Cl", "24g", 0, 0.1734, 0.3109]], "relaxed_in": "r²SCAN+rVV10", "starting_structure": "a calculated one from the Alexandria database"}, "values": {"r²SCAN_gap_without_the_coupling_eV": 5.91, "r²SCAN_gap_with_the_coupling_eV": 5.89, "valence_top_at": "H", "conduction_bottom_at": "Γ", "valence_spin_splitting_meV": 0, "valence_spin_splitting_coefficient_α_eV_Å": 0, "conduction_spin_splitting_meV": 0, "conduction_spin_splitting_coefficient_α_eV_Å": 0}, "ground_state": {"method": "r²SCAN+rVV10", "program": "dft", "energy_above_hull_meV_per_atom": 74, "magnetic_order": "none"}, "notes_on_the_results": {"notes": ["Without the coupling, the valence edge at H is a threefold level. With it, the second pair of levels there lies 19 meV lower than the first, and the third 19 meV lower. The closest fit to one threefold level has a split-off energy of 19 meV, with the reverse of the coupling's sign in p orbitals. That doesn't count as a value, since without the coupling another level lies only 258 meV beyond it, and may be among those pairs.", "Without the coupling, the conduction edge isn't a threefold level that lies clear of the other bands, so it gets no split-off energy."]}, "run_times": {"this_property": ["r²SCAN single point, 2 runs (20 atoms): 13 s (3×3×3 k-mesh) and 20 s (4×4×4 k-mesh) on 4 vCPUs (Intel Xeon).", "r²SCAN single point with band energies (20 atoms, 3×3×3 k-mesh, bands at 25 k-points): 14 s on 16 vCPUs (Intel Xeon).", "r²SCAN single point with band energies (20 atoms, 3×3×3 k-mesh, bands at 14 k-points): 27 s on 4 vCPUs (Intel Xeon).", "r²SCAN+SOC single point with band energies (20 atoms, 3×3×3 k-mesh, with a search for the band edges over many further k-points): 31 s on 16 vCPUs (Intel Xeon).", "Together these used 16 vCPU-minutes."]}}